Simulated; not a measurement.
{"material": "amorphous Ti₆₉N₃₁", "nominal_atomic_percent": {"N": 31.0, "Ti": 69.0}, "how_its_cells_were_made": "The learned potential PET-MAD-S 1.6 cooled 6 melts of about 101 atoms (starting temperature 2700 to 2900 K) at 180 to 580 K/ps, with its pressure corrected to DFT's, to 45% of their starting temperature, and then to 300 K in a few ps. VASP, in r²SCAN at one k-point, without spin, then relaxed each glass's atoms and volume at 0 K. Springs keep nitrogen atoms from pairing while a cell is hot, so a real melt might lose that nitrogen as gas. So fast a quench leaves more disorder than a real glass has, and the composition may really crystallise or unmix.", "cells": 3, "density": {"method": "The volume that VASP's r²SCAN gave after the learned potential's quench.", "known_error": "Against 31 measured amorphous metals it was 3% high on average, and its root-mean-square error in a change was 9%.", "g_per_cm3": 4.75}, "resistivity": {"method": "Calculated by the Kubo–Greenwood formula, in r²SCAN without spin, by our plane-wave PAW DFT code, at 500 eV on a shifted 3×3×3 mesh. The formula's delta function is broadened to a half-width of 0.1 eV at 1/e of its height. The cells' conductivities are averaged over the axes and then over the cells. The structure is VASP's relaxed one, with no thermal motion, so the temperature enters only by the Fermi function. Spin–orbit coupling, localisation beyond the cell, and a real sample's impurities, voids and surfaces are left out.", "known_error": "It narrowly missed our bar on 93 measured amorphous metals with under 40% of Mn, Fe and Co. It was about 10% low on average, and the root-mean-square error of the logarithm was 26% (32% among films), against 53% for one constant. By a split made afterwards, the 71 that are based on transition metals give 21% against 28%, with 83% of clearly different pairs in the right order, where our bar is 85%. All ten that measure over 300 µΩ cm came out at 0.4 to 0.7 of that. Only one of the 93 held nitrogen, and none was a boride or phosphide of an early transition metal.", "numerical_tests": "In tests on other cells, a 4×4×4 mesh moved seven resistivities by −2 to +7%. In PBEsol, 200 atoms moved three glasses' by about 1%, and raised a better conductor's by 19%. Our own sum on VASP's matrix elements agreed within 3% in three cells, in r²SCAN and PBEsol.", "cautions": ["Some of these results are doubtful; see the notes after them."], "at_300_k_microohm_cm": 221.0, "its_standard_error_over_the_cells": 6.0, "by_cell_microohm_cm": {"1": 234.0, "2": 215.0, "3": 215.0}, "at_other_broadenings_microohm_cm": {"0.05 eV": 230.0, "0.2 eV": 213.0, "0.4 eV": 209.0}, "notes_on_the_results": {"cautions": ["In cells 1, 2 and 3, Bragg reflections are stronger than in most of our glasses, and such partial order can lower the resistivity.", "In cell 1, the program found no broadening at which the conductivity is level at 300 K.", "The ten checked alloys that were calculated at over 200 µΩ cm came out at 0.5 to 1.4 of their measured values, and mostly too low."]}}, "thermal_conductivity": {"method": "The electrons' part is from the same Kubo–Greenwood sums, in r²SCAN without spin, by our plane-wave PAW DFT code. The vibrations' part is by the harmonic theory of Allen and Feldman, in r²SCAN without spin, by our plane-wave PAW DFT code. That relaxed the atoms of cells 1 and 2 again, and found the force constants by perturbation theory, at 500 eV and Γ with the levels smeared by 0.2 eV. They were interpolated to 4×4×4 wavevectors, and the theory's delta function was given a standard deviation of 0.88 to 0.93 meV. The structure is frozen at every temperature. Anharmonicity and the long free paths of sound waves are left out.", "known_error": "It failed our check on 17 totals from laboratories, with a root-mean-square error of the logarithm of 44%, against 42% for a guess from one resistivity for all. Without one paper's three Fe–Sn films, whose values are indirect, those are 27 and 39%. By a split made afterwards, the seven non-magnetic ones, all bulk glasses of Zr or Pd, give 9 and 15%, but are too few to judge by. The electrons' part has the resistivity's error. In five non-magnetic glasses the vibrations' part was 0.4 to 0.8 of what the measured total leaves after the Wiedemann–Franz law. Only room temperature was compared.", "total_at_300_k_w_per_m_k": 4.12, "electrons_part_at_300_k_w_per_m_k": 3.33, "their_lorenz_number_v2_per_k2": 2.46e-08, "vibrations_part_at_300_k_w_per_m_k": 0.79, "total_by_temperature_w_per_m_k": {"100 K": 1.61, "150 K": 2.31, "200 K": 2.94, "250 K": 3.54, "300 K": 4.12, "400 K": 5.28, "500 K": 6.44, "600 K": 7.6}}, "thermopower": {"method": "The same Kubo–Greenwood sums, in r²SCAN without spin, by our plane-wave PAW DFT code.", "known_error": "It isn't converged in the mesh or the broadening, and halving or doubling that flipped its sign in about a third of 270 alloys. In three papers' nine glasses, eight of them based on Ca or Ga, its sign was right, and its root-mean-square error was 4 µV/K, against 6 for guessing zero. It didn't follow their changes with composition.", "at_300_k_microvolt_per_k": -0.2, "its_standard_error_over_the_cells": 2.0, "at_other_broadenings_microvolt_per_k": {"0.05 eV": 2.7, "0.2 eV": 0.0}}, "density_of_states": {"method": "Our sums over the same levels, in r²SCAN without spin, by our plane-wave PAW DFT code, each broadened by exp(−x²/s²) with s = 0.15 eV, and counting both spins.", "known_error": "It wasn't checked against measurements. A measured Sommerfeld coefficient is larger than the bare one, by the electrons' coupling to vibrations and spins.", "at_the_fermi_level_per_ev_and_atom": 0.71, "bare_sommerfeld_coefficient_mj_per_k2_and_mole_of_atoms": 1.7, "by_depth_below_the_fermi_level_per_ev_and_atom": {"0.5 eV": 0.86, "1 eV": 0.89, "1.5 eV": 0.81, "2 eV": 0.44, "2.5 eV": 0.17, "3 eV": 0.09, "3.5 eV": 0.08, "4 eV": 0.29, "4.5 eV": 0.77, "5 eV": 0.87, "5.5 eV": 0.72, "6 eV": 0.62, "6.5 eV": 0.41, "7 eV": 0.03, "7.5 eV": 0.0, "8 eV": 0.0}}, "thermodynamics": {"method": "Our harmonic sums over the modes of cells 1 and 2, in r²SCAN without spin, by our plane-wave PAW DFT code, at constant volume and with no part for electrons or spins.", "known_error": "They weren't checked against measurements. They leave out anharmonicity, expansion, the glass transition and the configurational entropy.", "heat_capacity_j_per_g_k": {"100 K": 0.226, "150 K": 0.352, "200 K": 0.439, "250 K": 0.498, "300 K": 0.538, "400 K": 0.587, "500 K": 0.613, "600 K": 0.629}, "vibrational_entropy_at_300_k_j_per_k_and_mole_of_atoms": 20.6, "zero_point_energy_mev_per_atom": 59.5}, "notes_on_the_results": {"remarks": ["3 of the 6 melts showed Bragg peaks at first, and ended amorphous only when cooled again, faster.", "3 of the 6 melts ended with crystallites or stacked layers, and are left out."]}, "run_times": ["r²SCAN ground state and Kubo–Greenwood sums in our DFT code, 3 runs (97 to 103 atoms): 158 to 207 s each on 16 vCPUs (AMD EPYC).", "r²SCAN relaxation, perturbation theory and Allen–Feldman sums in our DFT code, 2 runs (97 to 103 atoms): 488 to 532 s each on 16 vCPUs (AMD EPYC)."]}